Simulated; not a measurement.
{"series": "on β-Si₃N₄(0001) with 6.0 NH₂ and 6.0 NH per nm², at a grafted M–NH₂: SiH₂I₂ binds at N–H and loses I as HI", "what_changes": "the hydroxide or amide that is grafted beneath", "about": "These values are gathered from the members' own records, and the series may have further members that aren't given here. A pair of members is compared in the methods that have both. The methods disagree on it if two put it in opposite orders, each by more than any stated margin, and it's otherwise too close to tell if one is within that margin. Signs are counted likewise. A percentage is null where the mean size is within the margin. Agreement between methods doesn't show that they're right.", "quantities": [{"quantity": "the barrier from the lowest earlier minimum on the surface to the saddle, in eV", "methods_and_checks": ["Plane-wave PAW DFT on slabs in VASP 6.6.1, with no zero-point terms. A learned potential proposed the structures, r²SCAN+rVV10 converged them, and any other method is a single point on those. This sort of step missed our check against measurements. Against 4 measured apparent activation energies, of silanes with silica's OH and of water with Al–CH₃, with zero-point terms added, r²SCAN+rVV10 was off by 0.27 eV on average (31% of their mean size), and too low in 2. On the same structures the error was 0.26 eV (30%) in HSE06-D3(BJ), 0.28 eV (33%) in rev-vdW-DF2, 0.48 eV (56%) in RPBE. Of 5 differences over 0.3 eV between those cases, r²SCAN+rVV10 had the right sign in 3, and was off by 0.45 eV (55%) on average. One reference was measured in supercritical CO₂, and one is our slope through two measured rates. No barrier of a metal precursor, or on a nitride, was checked. As a rough test of energies, one molecule's ligand exchanges in r²SCAN+rVV10 released this share of a whole cycle's measured heat, which includes the film's condensation: 72% for Al₂O₃. These checks, and any counts of repeated searches, are from calculations in our DFT code, another code. On our DFT code's structures for 81 cases, VASP's barriers and energies differed from that code's by a mean 0.016 eV in r²SCAN+rVV10 (1.4% of their mean size), by 0.009 eV or less in HSE06-D3(BJ) and RPBE (under 1%), and by 0.031 eV in rev-vdW-DF2 (3%). In the 38 quickest of 64 cases that were repeated whole, r²SCAN+rVV10's values differed by a median 0.013 eV (1%). But three of those searches ended with another path or site, and had values up to fourfold, or 1.5 eV, apart. RPBE has no dispersion term, so can put a state that dispersion binds, as it does a large adsorbed molecule, far too high. The methods' agreement is therefore also counted without it."], "members": [{"member": "Al(NH₂)₂", "note": "Only a later part of the step has a saddle."}, {"member": "B(NH₂)₂", "note": "Its own record lists a doubt. Its saddle is very loose, or another motion's.", "r²SCAN+rVV10": 0.52, "HSE06-D3(BJ)": 0.56, "rev-vdW-DF2": 0.48, "RPBE": 0.18}, {"member": "Ga(NH₂)₂", "note": "Its value was withheld."}, {"member": "Si(NH₂)₃", "note": "Only a part of the step has a saddle."}, {"member": "Ta(NH₂)₄", "note": "Its own record lists a doubt. Its saddle is very loose, or another motion's.", "r²SCAN+rVV10": 0.98, "HSE06-D3(BJ)": 1.06, "rev-vdW-DF2": 0.93, "RPBE": 0.85}], "agreement": {"margin": 0.03, "all methods but RPBE": {"on_each_member's_sign": {"agree": 2, "disagree": 0}, "on_each_pair's_order": {"agree": 1, "disagree": 0}}, "all methods": {"on_each_member's_sign": {"agree": 2, "disagree": 0}, "on_each_pair's_order": {"agree": 1, "disagree": 0}}, "HSE06-D3(BJ) against r²SCAN+rVV10": {"on_each_member's_sign": {"agree": 2, "disagree": 0}, "on_each_pair's_order": {"agree": 1, "disagree": 0}, "mean_difference": 0.06, "mean_absolute_difference_as_percent_of_the_mean_size": 8.0, "mean_absolute_difference_in_changes_between_members_as_percent_of_their_mean_size": 8.7}, "rev-vdW-DF2 against r²SCAN+rVV10": {"on_each_member's_sign": {"agree": 2, "disagree": 0}, "on_each_pair's_order": {"agree": 1, "disagree": 0}, "mean_difference": -0.045, "mean_absolute_difference_as_percent_of_the_mean_size": 6.0, "mean_absolute_difference_in_changes_between_members_as_percent_of_their_mean_size": 2.2}, "RPBE against r²SCAN+rVV10": {"on_each_member's_sign": {"agree": 2, "disagree": 0}, "on_each_pair's_order": {"agree": 1, "disagree": 0}, "mean_difference": -0.235, "mean_absolute_difference_as_percent_of_the_mean_size": 31.3, "mean_absolute_difference_in_changes_between_members_as_percent_of_their_mean_size": 45.7}}}, {"quantity": "the largest rise on the whole way from the reactants to the products, any desorption included, in eV", "methods_and_checks": ["Plane-wave PAW DFT on slabs in VASP 6.6.1, with no zero-point terms. A learned potential proposed the structures, r²SCAN+rVV10 converged them, and any other method is a single point on those. This sort of step missed our check against measurements. Against 4 measured apparent activation energies, of silanes with silica's OH and of water with Al–CH₃, with zero-point terms added, r²SCAN+rVV10 was off by 0.27 eV on average (31% of their mean size), and too low in 2. On the same structures the error was 0.26 eV (30%) in HSE06-D3(BJ), 0.28 eV (33%) in rev-vdW-DF2, 0.48 eV (56%) in RPBE. Of 5 differences over 0.3 eV between those cases, r²SCAN+rVV10 had the right sign in 3, and was off by 0.45 eV (55%) on average. One reference was measured in supercritical CO₂, and one is our slope through two measured rates. No barrier of a metal precursor, or on a nitride, was checked. As a rough test of energies, one molecule's ligand exchanges in r²SCAN+rVV10 released this share of a whole cycle's measured heat, which includes the film's condensation: 72% for Al₂O₃. These checks, and any counts of repeated searches, are from calculations in our DFT code, another code. On our DFT code's structures for 81 cases, VASP's barriers and energies differed from that code's by a mean 0.016 eV in r²SCAN+rVV10 (1.4% of their mean size), by 0.009 eV or less in HSE06-D3(BJ) and RPBE (under 1%), and by 0.031 eV in rev-vdW-DF2 (3%). In the 38 quickest of 64 cases that were repeated whole, r²SCAN+rVV10's values differed by a median 0.013 eV (1%). But three of those searches ended with another path or site, and had values up to fourfold, or 1.5 eV, apart. RPBE has no dispersion term, so can put a state that dispersion binds, as it does a large adsorbed molecule, far too high. The methods' agreement is therefore also counted without it."], "members": [{"member": "Al(NH₂)₂", "note": "Only a later part of the step has a saddle."}, {"member": "B(NH₂)₂", "note": "Its own record lists a doubt.", "r²SCAN+rVV10": 0.87, "HSE06-D3(BJ)": 0.95, "rev-vdW-DF2": 0.77, "RPBE": 0.42}, {"member": "Ga(NH₂)₂", "note": "Its value was withheld."}, {"member": "Si(NH₂)₃", "note": "Its own record lists a doubt. In its adsorbed state a bond of the gas is already over 20% longer.", "r²SCAN+rVV10": 0.96, "HSE06-D3(BJ)": 1.08, "rev-vdW-DF2": 0.91, "RPBE": 0.44}, {"member": "Ta(NH₂)₄", "note": "Other bonds changed too, so its value isn't this step's."}], "agreement": {"margin": 0.03, "all methods but RPBE": {"on_each_member's_sign": {"agree": 2, "disagree": 0}, "on_each_pair's_order": {"agree": 1, "disagree": 0}}, "all methods": {"on_each_member's_sign": {"agree": 2, "disagree": 0}, "on_each_pair's_order": {"agree": 0, "disagree": 0, "too_close_to_tell": 1}}, "HSE06-D3(BJ) against r²SCAN+rVV10": {"on_each_member's_sign": {"agree": 2, "disagree": 0}, "on_each_pair's_order": {"agree": 1, "disagree": 0}, "mean_difference": 0.1, "mean_absolute_difference_as_percent_of_the_mean_size": 10.9, "mean_absolute_difference_in_changes_between_members_as_percent_of_their_mean_size": 44.4}, "rev-vdW-DF2 against r²SCAN+rVV10": {"on_each_member's_sign": {"agree": 2, "disagree": 0}, "on_each_pair's_order": {"agree": 1, "disagree": 0}, "mean_difference": -0.075, "mean_absolute_difference_as_percent_of_the_mean_size": 8.2, "mean_absolute_difference_in_changes_between_members_as_percent_of_their_mean_size": 55.6}, "RPBE against r²SCAN+rVV10": {"on_each_member's_sign": {"agree": 2, "disagree": 0}, "on_each_pair's_order": {"agree": 0, "disagree": 0, "too_close_to_tell": 1}, "mean_difference": -0.485, "mean_absolute_difference_as_percent_of_the_mean_size": 53.0, "mean_absolute_difference_in_changes_between_members_as_percent_of_their_mean_size": 77.8}}}, {"quantity": "the saddle's energy from the gas, in eV", "methods_and_checks": ["Plane-wave PAW DFT on slabs in VASP 6.6.1, with no zero-point terms. A learned potential proposed the structures, r²SCAN+rVV10 converged them, and any other method is a single point on those. This sort of step missed our check against measurements. Against 4 measured apparent activation energies, of silanes with silica's OH and of water with Al–CH₃, with zero-point terms added, r²SCAN+rVV10 was off by 0.27 eV on average (31% of their mean size), and too low in 2. On the same structures the error was 0.26 eV (30%) in HSE06-D3(BJ), 0.28 eV (33%) in rev-vdW-DF2, 0.48 eV (56%) in RPBE. Of 5 differences over 0.3 eV between those cases, r²SCAN+rVV10 had the right sign in 3, and was off by 0.45 eV (55%) on average. One reference was measured in supercritical CO₂, and one is our slope through two measured rates. No barrier of a metal precursor, or on a nitride, was checked. As a rough test of energies, one molecule's ligand exchanges in r²SCAN+rVV10 released this share of a whole cycle's measured heat, which includes the film's condensation: 72% for Al₂O₃. These checks, and any counts of repeated searches, are from calculations in our DFT code, another code. On our DFT code's structures for 81 cases, VASP's barriers and energies differed from that code's by a mean 0.016 eV in r²SCAN+rVV10 (1.4% of their mean size), by 0.009 eV or less in HSE06-D3(BJ) and RPBE (under 1%), and by 0.031 eV in rev-vdW-DF2 (3%). In the 38 quickest of 64 cases that were repeated whole, r²SCAN+rVV10's values differed by a median 0.013 eV (1%). But three of those searches ended with another path or site, and had values up to fourfold, or 1.5 eV, apart. RPBE has no dispersion term, so can put a state that dispersion binds, as it does a large adsorbed molecule, far too high. The methods' agreement is therefore also counted without it."], "members": [{"member": "Al(NH₂)₂", "note": "Only a later part of the step has a saddle."}, {"member": "B(NH₂)₂", "note": "Its own record lists a doubt. Its saddle is very loose, or another motion's.", "r²SCAN+rVV10": -0.3, "HSE06-D3(BJ)": -0.38, "rev-vdW-DF2": -0.26, "RPBE": 0.42}, {"member": "Ga(NH₂)₂", "note": "Its own record lists a doubt.", "r²SCAN+rVV10": -0.22, "HSE06-D3(BJ)": -0.33, "rev-vdW-DF2": -0.19, "RPBE": 0.32}, {"member": "Si(NH₂)₃", "note": "Only a part of the step has a saddle."}, {"member": "Ta(NH₂)₄", "note": "Its own record lists a doubt. Its saddle is very loose, or another motion's.", "r²SCAN+rVV10": -0.53, "HSE06-D3(BJ)": -0.63, "rev-vdW-DF2": -0.45, "RPBE": 0.4}], "agreement": {"margin": 0.03, "all methods but RPBE": {"on_each_member's_sign": {"agree": 3, "disagree": 0}, "on_each_pair's_order": {"agree": 3, "disagree": 0}}, "all methods": {"on_each_member's_sign": {"agree": 0, "disagree": 3}, "on_each_pair's_order": {"agree": 0, "disagree": 2, "too_close_to_tell": 1}}, "HSE06-D3(BJ) against r²SCAN+rVV10": {"on_each_member's_sign": {"agree": 3, "disagree": 0}, "on_each_pair's_order": {"agree": 3, "disagree": 0}, "mean_difference": -0.0967, "mean_absolute_difference_as_percent_of_the_mean_size": 27.6, "mean_absolute_difference_in_changes_between_members_as_percent_of_their_mean_size": 9.7}, "rev-vdW-DF2 against r²SCAN+rVV10": {"on_each_member's_sign": {"agree": 3, "disagree": 0}, "on_each_pair's_order": {"agree": 3, "disagree": 0}, "mean_difference": 0.05, "mean_absolute_difference_as_percent_of_the_mean_size": 14.3, "mean_absolute_difference_in_changes_between_members_as_percent_of_their_mean_size": 16.1}, "RPBE against r²SCAN+rVV10": {"on_each_member's_sign": {"agree": 0, "disagree": 3}, "on_each_pair's_order": {"agree": 0, "disagree": 2, "too_close_to_tell": 1}, "mean_difference": 0.73, "mean_absolute_difference_as_percent_of_the_mean_size": 208.6, "mean_absolute_difference_in_changes_between_members_as_percent_of_their_mean_size": 125.8}}}, {"quantity": "the adsorption energy, in eV"}, {"quantity": "the reaction energy, in eV", "methods_and_checks": ["Plane-wave PAW DFT on slabs in VASP 6.6.1, with no zero-point terms. A learned potential proposed the structures, r²SCAN+rVV10 converged them, and any other method is a single point on those. This sort of step missed our check against measurements. Against 4 measured apparent activation energies, of silanes with silica's OH and of water with Al–CH₃, with zero-point terms added, r²SCAN+rVV10 was off by 0.27 eV on average (31% of their mean size), and too low in 2. On the same structures the error was 0.26 eV (30%) in HSE06-D3(BJ), 0.28 eV (33%) in rev-vdW-DF2, 0.48 eV (56%) in RPBE. Of 5 differences over 0.3 eV between those cases, r²SCAN+rVV10 had the right sign in 3, and was off by 0.45 eV (55%) on average. One reference was measured in supercritical CO₂, and one is our slope through two measured rates. No barrier of a metal precursor, or on a nitride, was checked. As a rough test of energies, one molecule's ligand exchanges in r²SCAN+rVV10 released this share of a whole cycle's measured heat, which includes the film's condensation: 72% for Al₂O₃. These checks, and any counts of repeated searches, are from calculations in our DFT code, another code. On our DFT code's structures for 81 cases, VASP's barriers and energies differed from that code's by a mean 0.016 eV in r²SCAN+rVV10 (1.4% of their mean size), by 0.009 eV or less in HSE06-D3(BJ) and RPBE (under 1%), and by 0.031 eV in rev-vdW-DF2 (3%). In the 38 quickest of 64 cases that were repeated whole, r²SCAN+rVV10's values differed by a median 0.013 eV (1%). But three of those searches ended with another path or site, and had values up to fourfold, or 1.5 eV, apart. RPBE has no dispersion term, so can put a state that dispersion binds, as it does a large adsorbed molecule, far too high. The methods' agreement is therefore also counted without it."], "members": [{"member": "Al(NH₂)₂", "note": "Its own record lists a doubt.", "r²SCAN+rVV10": -0.37, "HSE06-D3(BJ)": -0.4, "rev-vdW-DF2": -0.32, "RPBE": 0.04}, {"member": "B(NH₂)₂", "note": "Its own record lists a doubt.", "r²SCAN+rVV10": -0.04, "HSE06-D3(BJ)": -0.06, "rev-vdW-DF2": -0.02, "RPBE": 0.33}, {"member": "Ga(NH₂)₂", "note": "Its own record lists a doubt.", "r²SCAN+rVV10": -0.35, "HSE06-D3(BJ)": -0.4, "rev-vdW-DF2": -0.31, "RPBE": 0.12}, {"member": "Si(NH₂)₃", "note": "Its own record lists a doubt. In its adsorbed state a bond of the gas is already over 20% longer.", "r²SCAN+rVV10": -0.15, "HSE06-D3(BJ)": -0.22, "rev-vdW-DF2": -0.16, "RPBE": 0.26}, {"member": "Ta(NH₂)₄", "note": "Its own record lists a doubt.", "r²SCAN+rVV10": -0.24, "HSE06-D3(BJ)": -0.27, "rev-vdW-DF2": -0.19, "RPBE": 0.21}], "agreement": {"margin": 0.03, "all methods but RPBE": {"on_each_member's_sign": {"agree": 4, "disagree": 0, "too_close_to_tell": 1}, "on_each_pair's_order": {"agree": 8, "disagree": 0, "too_close_to_tell": 2}}, "all methods": {"on_each_member's_sign": {"agree": 0, "disagree": 5}, "on_each_pair's_order": {"agree": 8, "disagree": 0, "too_close_to_tell": 2}}, "HSE06-D3(BJ) against r²SCAN+rVV10": {"on_each_member's_sign": {"agree": 5, "disagree": 0}, "on_each_pair's_order": {"agree": 9, "disagree": 0, "too_close_to_tell": 1}, "mean_difference": -0.04, "mean_absolute_difference_as_percent_of_the_mean_size": 17.4, "mean_absolute_difference_in_changes_between_members_as_percent_of_their_mean_size": 14.0}, "rev-vdW-DF2 against r²SCAN+rVV10": {"on_each_member's_sign": {"agree": 4, "disagree": 0, "too_close_to_tell": 1}, "on_each_pair's_order": {"agree": 8, "disagree": 0, "too_close_to_tell": 2}, "mean_difference": 0.03, "mean_absolute_difference_as_percent_of_the_mean_size": 14.8, "mean_absolute_difference_in_changes_between_members_as_percent_of_their_mean_size": 17.4}, "RPBE against r²SCAN+rVV10": {"on_each_member's_sign": {"agree": 0, "disagree": 5}, "on_each_pair's_order": {"agree": 9, "disagree": 0, "too_close_to_tell": 1}, "mean_difference": 0.422, "mean_absolute_difference_as_percent_of_the_mean_size": 183.5, "mean_absolute_difference_in_changes_between_members_as_percent_of_their_mean_size": 27.9}}}]}